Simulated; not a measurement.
{"formula": "TaMo2Fe9", "space_group": "R-3m", "property": "plasma frequency and Fermi velocity", "method": {"name": "r²SCAN", "program": "The DFT code and BoltzTraP2 26.3.1", "known_error": "In our tests on 28 metals, its plasma frequencies missed the measured ones by 13% in the median and were mostly too high, most of all in the magnets Fe and FeSn, at 1.7 and 2.6 times the measured."}, "notes": ["BoltzTraP2 interpolated the bands from 1030 irreducible k-points. The sums over the Fermi surface are at 300 K, without spin–orbit coupling. The plasma frequency is Drude's, unscreened. All electrons are taken to have one mean free path λ, which isn't calculated. Correlations that make electrons heavier are left out.", "These are the figures of the magnetic order that is given, and can change much with that order.", "The remaining notes are on the crystal's structure and ground state.", "r²SCAN puts the magnetic metals Cr, Fe and Co too low in energy beside many of their compounds, so one that has been made can seem unstable, most of all where that element is among its competing phases.", "r²SCAN can give a metal moments that are too large, or that the real one lacks, and can choose the wrong order."], "structure": {"cell": {"a": 4.784, "c": 23.559}, "sites": [["Ta", "3a", 0, 0, 0], ["Mo", "6c", 0, 0, 0.1471], ["Fe", "3b", 0, 0, 0.5], ["Fe", "6c", 0, 0, 0.3328], ["Fe", "18h", 0.1655, 0.8345, 0.2485]], "relaxed_in": "r²SCAN", "starting_structure": "a calculated one from the Alexandria database"}, "values": {"plasma_frequency_eV": 2.71, "rms_fermi_velocity_1e5_m_per_s": 2.12, "resistivity_times_mean_free_path_1e-16_ohm_m2": 15.8, "spin_polarisation_of_current_percent": 20}, "ground_state": {"method": "r²SCAN", "program": "dft", "energy_above_hull_meV_per_atom": 212, "magnetic_order": "ferrimagnetic"}, "notes_on_the_results": {"notes": ["The resistivity times λ is 16.0 × 10⁻¹⁶ Ω m² in the ab plane and 15.3 along c, with a harmonic mean of 15.8.", "The mean plasma frequency is 2.10 eV for the majority spin and 1.72 eV for the minority spin, which add in squares. In these sums the two spins have 0.47 and 0.34 states per eV and atom, with root-mean-square velocities of 2.16 and 2.07 × 10⁵ m/s. With one relaxation time, the current's spin polarisation is 20%, in favour of the majority spin."]}, "run_times": {"this_property": ["r²SCAN single point with band energies, 10 runs (12 atoms, 784 k-points, spin-polarised): from 22 s (bands at 198 k-points) to 91 s (bands at 343 k-points) on 16 vCPUs, summing to 9.4 min.", "BoltzTraP2, band interpolation and Boltzmann transport, 4 runs (12 atoms): from 6 s (18 bands, 58 irreducible k-points) to 14 s (19 bands, 1,030 irreducible k-points) on 4 vCPUs (AMD EPYC), summing to 34 s.", "Together these used 2.5 vCPU-hours."]}}